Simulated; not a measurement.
{"formula": "Sc4CoRh2Zn", "space_group": "R-3m", "property": "magnetocrystalline anisotropy and orbital moments", "method": {"name": "r²SCAN with spin–orbit coupling, in the projected form, by second variation, summed by tetrahedra", "program": "dft", "known_error": "On 20 ferromagnetic metals in our tests, given their measured structures and orders, it had the measured easy direction for 16 and the anisotropy constant within a factor of two for 10, but another order can reverse its sign. r²SCAN has no unique form for spins that can tilt. On 60 random magnets with small cells, in the DFT code but with smearing, older PAW data and coarser k-meshes, the spin–orbit part in its multicollinear form, which we trust less, differed from the projected form's by a median of 21%, and had the other sign for 6. In the projected form, second variation came within 10% of self-consistent runs for 56 of the 58 of those that had both."}, "notes": ["The anisotropy is for 0 K, and includes the dipolar energy. We haven't tested the orbital moments against measurements.", "An element's sites are numbered as they come in the structure.", "The remaining notes are on the crystal's structure and ground state.", "r²SCAN puts the magnetic metals Cr, Fe and Co too low in energy beside many of their compounds, so one that has been made can seem unstable, most of all where that element is among its competing phases.", "r²SCAN can give a metal moments that are too large, or that the real one lacks, and can choose the wrong order."], "structure": {"cell": {"a": 4.559, "c": 22.402}, "sites": [["Sc", "6c", 0, 0, 0.1213], ["Sc", "6c", 0, 0, 0.3721], ["Co", "3a", 0, 0, 0], ["Rh", "6c", 0, 0, 0.2496], ["Zn", "3b", 0, 0, 0.5]], "relaxed_in": "r²SCAN", "starting_structure": "a calculated one from the Alexandria database"}, "values": {"anisotropy_constant_MJ_per_m3": 0.0013, "anisotropy_energy_meV_per_magnetic_atom": 0.0011, "hard_axis": "[0.50 1 −0.15]", "direction_is_clear_of_the_k_point_error": false, "orbital_moments_μB": {"spins along a": {"Sc1": -0.003, "Sc2": 0.002, "Co": 0.048, "Rh": 0.004}, "spins along [0.50 1 0.20]": {"Sc1": -0.003, "Sc2": -0.002, "Co": 0.048, "Rh": 0.004}}}, "ground_state": {"method": "r²SCAN", "program": "dft", "energy_above_hull_meV_per_atom": 43, "magnetic_order": "antiferromagnetic"}, "notes_on_the_results": {"notes": ["In the calculated order, spins are opposed in 2/3 of the Co–Co pairs at 4.56 Å. The real crystal's pattern can be another.", "Spin–orbit coupling is added to the collinear state by second variation. In r²SCAN the spin moments within atomic spheres are Sc1 ±0.04, Sc2 ±0.03, Co ±1.40, Rh ±0.09 μB.", "The easiest direction comes out as a. Spins along [0.50 1 0.20] cost 0.001 meV per magnetic atom more, and along [0.50 1 −0.15], the hardest, 0.553. The barrier between the first two is K = 0.001 MJ/m³, to within about 0.019 from the k-points and how they are summed. K is too near its error, so which direction is easier isn't settled. The order has less symmetry than the crystal, and this is for the domain whose spins are reversed by the shortest step along [110] and kept by that along a.", "In meV per magnetic atom, the energy along [0.50 1 0.20] less that along a is made of −0.0064 from spin–orbit coupling in second variation with smearing, +0.0061 from removing the smearing and +0.0013 from the dipolar fields between the atoms (without a sample's shape). Half the change in each element's spin–orbit energy is Sc −0.0056, Co +0.0066, Rh −0.0096, Zn +0.0009. That splits what two elements cause together equally between them, and would add up to the first part if second order were exact. The shares leave out what removing the smearing adds, so they are at best a rough guide to which element causes the anisotropy.", "Orbital moments are means over a site's atoms, projected on orthogonalised (Löwdin) atomic orbitals, in second variation, and positive where parallel to the atom's spin.", "The dipolar part is summed over the spin density of the run without spin–orbit coupling. It leaves out each atom's field on itself, taking an atom to be all the points that lie nearest to it.", "In its projected form, r²SCAN sees the spin density only along the direction that is being tested, so a tilt of the spins away from that direction has no exchange field.", "The finest k-mesh has 1,024 points. The directions' energies are summed on it by tetrahedra, which have no smearing but converge more slowly with the k-mesh. The density, the spin and orbital moments and the elements' shares have a Gaussian smearing of 0.1 eV. The PAW data and the cutoff, of 561 eV, are the defaults of the DFT code."]}, "run_times": {"this_property": ["r²SCAN single point (16 atoms, 128 k-points, spin-polarised): 63 s on 8 vCPUs (Intel Xeon).", "NumPy and SciPy, dipolar sum over the spin density: 6 s on 8 vCPUs (Intel Xeon).", "r²SCAN single point with force-theorem magnetic anisotropy, continued from the converged state, 2 runs (16 atoms, 128 k-points, spin-polarised): 1.8 min and 8.1 min (1,024-point k-mesh for the non-self-consistent bands) on 8 vCPUs (Intel Xeon).", "Together these used 88 vCPU-minutes."]}}